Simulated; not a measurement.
{"formula": "Ba(NH3)2(BH4)2", "space_group": "Pnc2", "property": "phonon spectrum", "method": {"name": "harmonic phonons by finite displacements in r²SCAN+rVV10", "program": "Our DFT code for the forces and phonopy 4.13 for the interpolation, with our own scripts for the force constants and sums", "known_error": "In our tests of r²SCAN, 11 of 136 crystals with a measured structure had an imaginary mode, and in 7 crystals whose lowest mode was at 20i to 73i cm⁻¹, VASP's lay within 9 cm⁻¹ of it."}, "notes": ["The LO–TO splitting is from Born charges and ε∞ found by perturbation theory in our DFT code with r²SCAN.", "The optical frequencies at Γ are without the shift of the longitudinal modes.", "The zone's boundary is listed only where a wave doubles the cell.", "A negative frequency is an imaginary one.", "Wavevectors q are in the reciprocal axes of the conventional cell.", "The remaining notes are on the crystal's structure and ground state.", "The gap in r²SCAN+rVV10 is typically 20 to 30% too narrow, by our tests."], "caution": "Some of these results are doubtful; see the notes after them.", "values": {"has_imaginary_modes": null, "highest_frequency_cm-1": 3545, "optical_frequencies_at_gamma_cm-1": [-15, 39, 55, 56, 68, 73, 77, 97, 97, 102, 111, 113, 114, 123, 141, 154, 156, 162, 168, 182, 185, 195, 202, 209, 216, 218, 224, 237, 242, 250, 274, 279, 295, 304, 314, 320, 326, 334, 346, 356, 387, 417, 437, 437, 443, 445, 456, 475, 481, 489, 497, 1074, 1077, 1081, 1089, 1127, 1130, 1132, 1137, 1144, 1148, 1149, 1159, 1168, 1179, 1235, 1237, 1239, 1244, 1247, 1253, 1274, 1276, 1276, 1277, 1629, 1630, 1632, 1637, 1644, 1651, 1652, 1662, 2327, 2328, 2338, 2340, 2354, 2361, 2371, 2384, 2386, 2389, 2403, 2403, 2416, 2421, 2426, 2437, 3419, 3419, 3423, 3425, 3515, 3516, 3518, 3519, 3541, 3542, 3542, 3544], "highest_longitudinal_frequency_at_gamma_cm-1": 3545, "frequencies_at_zone_boundary_cm-1": {"q = (0, 0, 1/2)": [24, 24, 35, 35, 52, 52, 62, 62, 68, 68, 95, 95, 102, 102, 123, 123, 126, 126, 153, 153, 178, 178, 188, 188, 208, 208, 218, 218, 219, 219, 241, 241, 252, 252, 296, 296, 311, 311, 327, 327, 341, 341, 385, 385, 435, 435, 444, 444, 444, 444, 482, 482, 489, 489, 1076, 1076, 1087, 1087, 1130, 1130, 1134, 1134, 1146, 1146, 1156, 1156, 1174, 1174, 1236, 1236, 1242, 1242, 1248, 1248, 1274, 1274, 1276, 1276, 1629, 1629, 1635, 1635, 1646, 1646, 1658, 1658, 2327, 2327, 2340, 2340, 2358, 2358, 2380, 2380, 2388, 2388, 2407, 2407, 2418, 2418, 2434, 2434, 3419, 3419, 3425, 3425, 3515, 3515, 3519, 3519, 3541, 3541, 3544, 3544], "q = (1/2, 0, 0)": [24, 38, 52, 56, 57, 62, 62, 67, 74, 75, 88, 93, 97, 101, 116, 117, 123, 136, 143, 148, 162, 173, 193, 193, 203, 210, 211, 215, 219, 222, 240, 246, 255, 270, 278, 295, 307, 317, 318, 323, 335, 344, 356, 389, 427, 427, 440, 448, 455, 455, 478, 480, 490, 494, 1075, 1079, 1079, 1087, 1129, 1129, 1136, 1137, 1146, 1147, 1151, 1154, 1170, 1191, 1234, 1236, 1240, 1242, 1248, 1251, 1274, 1275, 1275, 1277, 1628, 1629, 1634, 1638, 1648, 1651, 1653, 1660, 2328, 2329, 2339, 2339, 2354, 2362, 2371, 2382, 2392, 2397, 2400, 2401, 2423, 2425, 2426, 2430, 3419, 3420, 3424, 3424, 3515, 3516, 3519, 3522, 3541, 3542, 3543, 3544], "q = (1/2, 1/2, 0)": [35, 35, 39, 39, 53, 53, 67, 67, 78, 78, 90, 90, 102, 102, 110, 110, 127, 127, 140, 140, 169, 169, 183, 183, 208, 208, 212, 212, 223, 223, 242, 242, 269, 269, 287, 287, 312, 312, 321, 321, 345, 345, 366, 366, 411, 411, 438, 438, 475, 475, 485, 485, 486, 486, 1077, 1077, 1083, 1083, 1128, 1128, 1134, 1134, 1146, 1146, 1152, 1152, 1183, 1183, 1236, 1236, 1241, 1241, 1250, 1250, 1274, 1274, 1276, 1276, 1628, 1628, 1637, 1637, 1649, 1649, 1658, 1658, 2328, 2328, 2338, 2338, 2362, 2362, 2372, 2372, 2393, 2393, 2400, 2400, 2420, 2420, 2433, 2433, 3419, 3419, 3426, 3426, 3515, 3515, 3519, 3519, 3541, 3541, 3543, 3543], "q = (1/2, 1/2, 1/2)": [36, 36, 41, 41, 51, 51, 61, 61, 61, 61, 95, 95, 107, 107, 110, 110, 133, 133, 150, 150, 163, 163, 199, 199, 212, 212, 216, 216, 230, 230, 237, 237, 244, 244, 289, 289, 312, 312, 332, 332, 333, 333, 393, 393, 410, 410, 420, 420, 473, 473, 479, 479, 493, 493, 1080, 1080, 1081, 1081, 1130, 1130, 1132, 1132, 1148, 1148, 1151, 1151, 1183, 1183, 1235, 1235, 1245, 1245, 1246, 1246, 1274, 1274, 1275, 1275, 1628, 1628, 1641, 1641, 1648, 1648, 1656, 1656, 2329, 2329, 2338, 2338, 2365, 2365, 2369, 2369, 2396, 2396, 2399, 2399, 2422, 2422, 2430, 2430, 3419, 3419, 3426, 3426, 3515, 3515, 3519, 3519, 3541, 3541, 3544, 3544], "q = (0, 1/2, 1/2)": [37, 37, 46, 46, 59, 59, 63, 63, 75, 75, 96, 96, 109, 109, 121, 121, 125, 125, 158, 158, 164, 164, 200, 200, 205, 205, 220, 220, 224, 224, 235, 235, 242, 242, 292, 292, 313, 313, 331, 331, 336, 336, 390, 390, 419, 419, 432, 432, 458, 458, 479, 479, 492, 492, 1080, 1080, 1081, 1081, 1131, 1131, 1132, 1132, 1149, 1149, 1151, 1151, 1180, 1180, 1235, 1235, 1245, 1245, 1245, 1245, 1275, 1275, 1276, 1276, 1629, 1629, 1639, 1639, 1647, 1647, 1657, 1657, 2329, 2329, 2338, 2338, 2366, 2366, 2370, 2370, 2391, 2391, 2402, 2402, 2422, 2422, 2432, 2432, 3419, 3419, 3424, 3424, 3515, 3515, 3519, 3519, 3541, 3541, 3544, 3544], "q = (0, 1/2, 0)": [38, 38, 47, 47, 66, 66, 66, 66, 78, 78, 85, 85, 109, 109, 118, 118, 129, 129, 150, 150, 173, 173, 178, 178, 207, 207, 212, 212, 226, 226, 231, 231, 266, 266, 286, 286, 313, 313, 324, 324, 346, 346, 364, 364, 428, 428, 440, 440, 458, 458, 486, 486, 486, 486, 1077, 1077, 1083, 1083, 1129, 1129, 1134, 1134, 1146, 1146, 1154, 1154, 1182, 1182, 1235, 1235, 1241, 1241, 1250, 1250, 1274, 1274, 1276, 1276, 1629, 1629, 1638, 1638, 1646, 1646, 1658, 1658, 2328, 2328, 2338, 2338, 2362, 2362, 2374, 2374, 2391, 2391, 2401, 2401, 2421, 2421, 2434, 2434, 3420, 3420, 3424, 3424, 3515, 3515, 3520, 3520, 3542, 3542, 3543, 3543], "q = (1/2, 0, 1/2)": [44, 44, 46, 46, 54, 54, 70, 70, 72, 72, 98, 98, 106, 106, 109, 109, 123, 123, 155, 155, 179, 179, 202, 202, 212, 212, 214, 214, 219, 219, 236, 236, 242, 242, 296, 296, 307, 307, 329, 329, 338, 338, 394, 394, 422, 422, 433, 433, 455, 455, 484, 484, 487, 487, 1077, 1077, 1084, 1084, 1132, 1132, 1132, 1132, 1149, 1149, 1151, 1151, 1179, 1179, 1235, 1235, 1244, 1244, 1247, 1247, 1275, 1275, 1276, 1276, 1629, 1629, 1638, 1638, 1649, 1649, 1656, 1656, 2329, 2329, 2339, 2339, 2358, 2358, 2377, 2377, 2396, 2396, 2401, 2401, 2423, 2423, 2428, 2428, 3419, 3419, 3424, 3424, 3515, 3515, 3520, 3520, 3541, 3541, 3544, 3544]}, "dispersion_cm-1": {"(ζ, 0, 0)": {"ζ = 0": [-15, 0, 0, 0, 39, 55, 57, 68, 73, 77, 97, 97, 102, 113, 114, 114, 124, "…", 3522, 3541, 3542, 3542, 3544], "ζ = 1/4*": [15, 27, 39, 43, 47, 57, 62, 67, 70, 75, 93, 96, 100, 101, 115, "…", 3522, 3541, 3542, 3543, 3544], "ζ = 1/2": [24, 38, 51, 56, 57, 62, 62, 67, 74, 75, 88, 93, 97, 101, 116, "…", 3522, 3541, 3542, 3543, 3544]}, "(0, ζ, 0)": {"ζ = 0": [-15, 0, 0, 0, 41, 55, 57, 68, 73, 77, 97, 97, 102, 111, 113, 123, 127, "…", 3521, 3541, 3542, 3542, 3544], "ζ = 1/4*": [18, 28, 36, 43, 47, 52, 63, 69, 76, 78, 88, 94, 104, 110, 116, "…", 3520, 3541, 3542, 3543, 3544], "ζ = 1/2": [38, 38, 47, 47, 66, 66, 66, 66, 78, 78, 85, 85, 109, 109, 118, 118, 129, 129, 150, 150, 173, 173, 178, 178, 207, 207, 212, 212, 226, 226, "…", 3424, 3424, 3515, 3515, 3520, 3520, 3541, 3541, 3543, 3543]}, "(0, 0, ζ)": {"ζ = 0": [-15, 0, 0, 0, 39, 55, 57, 73, 75, 77, 97, 97, 102, 111, 113, 114, 123, "…", 3519, 3541, 3542, 3544, 3545], "ζ = 1/4*": [8, 16, 29, 35, 37, 51, 52, 70, 72, 77, 94, 99, 103, 105, 116, "…", 3519, 3541, 3542, 3544, 3544], "ζ = 1/2": [24, 24, 35, 35, 52, 52, 62, 62, 68, 68, 95, 95, 102, 102, 123, 123, 126, 126, 153, 153, 178, 178, 188, 188, 208, 208, 218, 218, 219, 219, "…", 3425, 3425, 3515, 3515, 3519, 3519, 3541, 3541, 3544, 3544]}}, "density_of_states": {"bin_width_cm-1": 200, "percent_of_modes": [21, 17, 9, 0, 0, 12, 9, 0, 7, 0, 0, 9, 5, 0, 0, 0, 0, 11], "percent_imaginary": "<0.1"}, "mean_frequency_cm-1": null, "zero_point_energy_meV_per_atom": null, "vibrational_entropy_J_per_K_mol_atoms": null, "isochoric_heat_capacity_J_per_K_mol_atoms": null}, "structure": {"cell": {"a": 6.652, "b": 6.598, "c": 8.256}, "sites": [["Ba", "2a", 0, 0, 0.0142], ["B", "4c", 0.2265, 0.2538, 0.2597], ["N", "4c", 0.3136, 0.6999, 0.0123], ["H", "4c", 0.1187, 0.1458, 0.6699], ["H", "4c", 0.1164, 0.1536, 0.3486], ["H", "4c", 0.2667, 0.5661, 0.964], ["H", "4c", 0.333, 0.1393, 0.1818], ["H", "4c", 0.3293, 0.1305, 0.8404], ["H", "4c", 0.3646, 0.6649, 0.125], ["H", "4c", 0.4387, 0.7596, 0.449]], "relaxed_in": "r²SCAN+rVV10", "starting_structure": "a measured one from the Crystallography Open Database"}, "ground_state": {"method": "r²SCAN+rVV10", "program": "our DFT code", "energy_above_hull_meV_per_atom": 2, "magnetic_order": "none"}, "notes_on_the_results": {"notes": ["The force constants are from frozen waves at 8 distinct wavevectors, on a superlattice that is at least 13 Å across. One more wave was calculated, where the interpolation was imaginary.", "It isn't settled whether any mode is imaginary. The lowest calculated mode is 15i cm⁻¹ at Γ. That mode's stiffness is within the calculation's noise of zero. It has 50% of its kinetic energy on N and 39% on H. H moves furthest.", "The sums over the modes don't count as values, since they need every mode to be real, which is in doubt. With every imaginary mode taken as a real one of the same size, the sums over the zone give a mean frequency of 1176 cm⁻¹, a zero-point energy of 218.8 meV per atom, and at 298 K an entropy of 14.3 and a heat capacity of 11.0 J/(K·mol of atoms). The lowest gap in the spectrum runs from 497 to 1074 cm⁻¹.", "The dispersion's lines are in the reciprocal axes of the conventional cell, and run from Γ up to the wave that doubles the primitive cell. A point with * is interpolated, which is least sure for the lowest branches, and can make a real mode imaginary. At ζ = 0 the longitudinal modes have their shift for that direction. Here the interpolation may well make the lowest modes too soft. Only the lowest and the highest modes are listed, and … stands for the rest.", "The remaining notes are on the crystal's structure and ground state.", "Its volume ends 9% smaller than in the measured structure from which it began. The calculation leaves out thermal and zero-point expansion."]}, "run_times": {"this_property": ["Our DFT code, r²SCAN+rVV10 single point (38 atoms, 32 k-points): 26 s on 4 vCPUs (AMD EPYC).", "Our DFT code, r²SCAN+rVV10 single point, 291 runs: from 6 s (38 atoms, 32 k-points) to 1.9 min (304 atoms, 12 k-points) on 16 vCPUs, summing to 91 min.", "Our DFT code, r²SCAN DFPT permittivity and Born charges with their ground state (38 atoms, 36 k-points, further k-points of its own for the field's response): 16 s on 16 vCPUs (AMD EPYC).", "phonopy, phonon spectrum and thermal properties from given force constants (38 atoms): 10 s on 4 vCPUs (AMD EPYC).", "phonopy, phonon density of states from given force constants (38 atoms): 4 s on 4 vCPUs (AMD EPYC).", "phonopy, phonon dispersion from given force constants (38 atoms): 3 s on 4 vCPUs (AMD EPYC).", "Together these used 24 vCPU-hours."]}}